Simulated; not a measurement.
{"formula": "Sr4Cu2O7", "space_group": "P2_1/c", "property": "point defect", "of": {"defect": "Li on Sr's site", "site": ["Sr", "4e", 0.2876, 0.2247, 0.2051]}, "method": {"name": "r²SCAN supercell at one k-point, searched from several starting structures in PBEsol, corrected for its size, and set against HSE06's band edges", "program": "VASP 6.6.1, with our DFT code for the band edges and the permittivity, and pydefect 0.10.1 for the correction", "known_error": "Twenty-four acceptors' levels were 0.26 eV from measured ones on average, and mostly too deep; formation energies were 0.5 eV off for Schottky and Frenkel pairs, nearly all in halides, and a like calculation of neutral oxygen vacancies was 0.8 eV off."}, "notes": ["This Li has no valence electron left to give once the defect's charge is −1, so at +1 the further holes are on the host's atoms. Only the nearest neighbours are listed, so longer bonds may be left out.", "The remaining notes are on the crystal's structure and ground state.", "In our tests on oxides and fluorides of Cu or Ag that is beyond divalent, the gap in r²SCAN was typically 45 to 65% narrower than HSE06's, which may itself be too wide."], "caution": "Some of these results are doubtful; see the notes after them.", "values": {"host_band_gap_eV": 2.17, "stable_charges": [1, -1], "transition_levels": [{"charges": "+1/-1", "above_valence_band_eV": 0.66, "below_conduction_band_eV": 1.52}], "formation_energy_with_fermi_level_at_valence_band_top_eV": {"+1": 1.64, "-1": 2.95}, "formation_energy_with_fermi_level_in_mid_gap_eV": 1.86, "growth_for_these_energies": {"chemical_potentials_from_elements_at_0_K_eV": {"Li": -2.71, "Sr": -5.33}, "in_equilibrium_with": ["solid SrCu₂O₄ (structure by analogy)", "solid Sr₂CuO₃ from the Materials Project", "solid Li₃CuO₃ from the Materials Project"]}}, "structure": {"cell": {"a": 6.711, "b": 5.449, "c": 10.74, "beta": 113.7}, "sites": [["Sr", "4e", 0.2876, 0.2247, 0.2051], ["Sr", "4e", 0.2876, 0.7339, 0.4397], ["Cu", "4e", 0.0006, 0.2437, 0.3831], ["O", "2a", 0, 0, 0], ["O", "4e", 0.0007, 0.5066, 0.7749], ["O", "4e", 0.3081, 0.7277, 0.1892], ["O", "4e", 0.3092, 0.2361, 0.4646]], "relaxed_in": "r²SCAN", "starting_structure": "a calculated one from the Materials Project"}, "ground_state": {"method": "r²SCAN", "program": "our DFT code", "energy_above_hull_meV_per_atom": 0, "magnetic_order": "none"}, "notes_on_the_results": {"notes": ["Charges from +3 to −1 were calculated, in a supercell of 104 atoms whose images lie 10.9 Å apart. There, at one mean-value k-point, away from Γ, VASP relaxed 15 defect structures with PBEsol, and then, with r²SCAN, the best at each charge that the defect held. A relaxation stops, often at its first step in the second functional, once it is predicted to gain under 4 meV more in the first or 8 meV in the second, and that gain is counted. One that runs out of steps may have up to 50 meV left. The size correction (after Kumagai and Oba) uses a static permittivity of 11.6 to 16.5 by axis. Of two sites it is on the one that is lowest at a charge of −1, by 0.08 eV in PBEsol. Its other charges were started only there, and on another site its levels may differ.", "Aligned by the mean electrostatic potential, HSE06's valence-band top lies 0.77 eV below r²SCAN's, and its conduction-band bottom 0.35 eV above r²SCAN's, whose gap is 1.05 eV with the supercell's settings. Unless it is said below, a deep level stays put while those edges move, so its depth changes by that edge's shift.", "The level (+1/−1) takes more than one electron at once (negative U), and there the charge 0 lies 0.11 eV higher with its hole self-trapped (and its self-interaction taken out).", "At a charge of −1, it has 5 O at 2.06 to 2.77 Å, where Sr had 8 O at 2.48 to 2.75 Å (of which 3 O are now 3.09 to 3.24 Å away), and lies 0.6 Å off the site. At a charge of +1, it has 5 O at 2.00 to 2.75 Å, where Sr had 8 O at 2.48 to 2.75 Å (of which 3 O are now 3.15 to 3.49 Å away), and lies 0.7 Å off the site, and two O have formed a bond of 1.49 Å.", "By these energies the crystal can't form from O₂ at 1000 K and 1 bar (−1.10 eV for O), so the growth that needs the least of that gas is taken, whether or not it is the best.", "The following capture's numbers are only for information, and aren't settled, since one of its two states is never stable. At a charge of 0 the defect can capture an electron from the conduction-band bottom, which frees 1.63 eV. The atoms then move, by 2.1 amu^½ Å in mass-weighted distance, and give 0.53 eV to phonons, so the emission peaks at 1.11 eV. Of that relaxation, 0.13 eV is the correction for the cell's size, mostly for the ions' polarisation beyond it. The motion and its forces are only those within the cell. By the forces that set off that motion, the phonons' mean energy is 49 meV, and so the Huang–Rhys factor is 11. That makes the band 0.38 eV wide at half its height in the cold, and 0.44 eV at 300 K. The two states' parabolas cross 0.58 eV up, which is the classical barrier to capture without light. Any error in HSE06's gap passes into these energies. This capture is at the level (0/−1), 0.54 eV above the valence-band top and 1.63 eV below the conduction-band bottom. That isn't among the levels above, since the state at a charge of 0 misses being stable by 0.11 eV where it comes nearest. In that state the hole traps itself. It is shared by two O, which close from 2.61 to 2.39 Å and hold 36% and 33% of its orbital.", "With the Fermi level at the valence-band top, the formation energy is 2.41 eV at a charge of 0. By these runs that charge is never stable."]}, "run_times": {"this_property": ["Our DFT code, r²SCAN single point (26 atoms, 36 k-points): 17 s on 4 vCPUs (AMD EPYC).", "Our DFT code, HSE06 single point with band energies (26 atoms, 50 k-points, bands at 5 k-points): 6.5 min on 16 vCPUs (AMD EPYC).", "Our DFT code, r²SCAN single point with band energies (26 atoms, 64 k-points, bands at 4 k-points): 11 s on 16 vCPUs (Intel Xeon).", "Our DFT code, r²SCAN DFPT Γ-point phonons, permittivity and Born charges with their ground state (26 atoms, 72 k-points, further k-points of its own for the field's response): 2.9 min on 16 vCPUs (AMD EPYC).", "pydefect, finite-size charge corrections, 28 runs: 2 to 9 s each on 4 vCPUs (AMD EPYC), summing to 94 s.", "Its runs, timed or not, include those on the perfect crystal, and any on an element, but not those behind its hull of competing phases."]}}